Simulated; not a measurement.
{"formula": "SrO2", "space_group": "I4/mmm", "property": "electronic permittivity and Born charges", "method": {"name": "HSE06 perturbation theory, with the ions held, on the structure from r²SCAN", "program": "dft", "known_error": "In our tests of HSE06 on 19 crystals without moments, the electronic permittivity was typically 2% from the measured one, and at worst 35% too low."}, "notes": ["The indices and the reflectance, at normal incidence, hold well below the gap and above the vibrations, and the polarisability is by Clausius and Mossotti's relation. A single permittivity is a mean over directions, and the single index and the reflectance follow from the mean electronic permittivity. The principal indices are listed lowest first, and the birefringence is their spread.", "Tensors have x along a and y in the plane of a and b, and a Born tensor is that of the atom at its site's listed position, with a row for each direction of the field.", "The structure's stability wasn't tested in HSE06.", "The remaining notes are on the crystal's structure and ground state.", "A real form can lie above another if it is made at high pressure or temperature. DFT can also misrank two forms, as r²SCAN puts rutile above anatase, and hcp Co above bcc.", "The gap in r²SCAN is typically 20 to 30% too narrow, by our tests."], "values": {"electronic_permittivity": 2.99, "refractive_index": 1.73, "principal_refractive_indices": [1.697, 1.697, 1.79], "birefringence": 0.093, "reflectance_below_the_gap": 0.071, "electronic_polarisability_Å3_per_formula_unit": 3.97, "electronic_permittivity_tensor": [[2.88, 0, 0], [0, 2.88, 0], [0, 0, 3.2]], "born_charges_e": [{"site": "Sr", "mean": 2.6, "tensor": [[2.64, 0, 0], [0, 2.64, 0], [0, 0, 2.52]]}, {"site": "O", "mean": -1.3, "tensor": [[-1.32, 0, 0], [0, -1.32, 0], [0, 0, -1.26]]}]}, "structure": {"cell": {"a": 3.538, "c": 6.674}, "sites": [["Sr", "2a", 0, 0, 0], ["O", "4e", 0, 0, 0.3885]], "relaxed_in": "r²SCAN", "starting_structure": "a measured one from the Crystallography Open Database"}, "ground_state": {"method": "r²SCAN", "program": "dft", "energy_above_hull_meV_per_atom": 9, "magnetic_order": "none"}, "notes_on_the_results": {"notes": ["The remaining notes are on the crystal's structure and ground state.", "The crystal lies 9 meV per atom above another structure of this formula, one from OQMD in space group C2/c."]}, "run_times": {"this_property": ["HSE06 single point (3 atoms, 75 k-points): 9 s on 16 vCPUs (Intel Xeon).", "HSE06 DFPT permittivity and Born charges with their ground state (3 atoms, 75 k-points, 192-point k-mesh for the field's response in a reduced basis, 4×4×4 k-mesh for the exact exchange in that response): 3.9 min on 16 vCPUs (Intel Xeon).", "Together these used 65 vCPU-minutes."]}}